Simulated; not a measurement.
{"formula": "LiPbYCl6", "space_group": "P-31c", "property": "relaxed structure and formation energy", "method": {"name": "r²SCAN+rVV10", "program": "dft"}, "notes": ["A learned potential took the relaxation's first steps, and DFT finished it. No distortion of lower symmetry was looked for, except any that an order of spins or orbitals brings, so the crystal may be unstable against one.", "The values with spin–orbit coupling rest on a further run, with no atom moved. All the others leave it out. In our tests on four compounds of Pb, formation energies lay 0.12 eV per atom below measured enthalpies on average without the coupling, and 0.03 below with it.", "The hull is built from a list of measured and predicted phases of these elements, in the same method. Most of those were relaxed by a learned potential and then loosely by DFT, which in a few left the potential's cell as it was.", "In our tests the cohesive energies of 22 transition metals missed by 0.4 eV per atom on average, and a compound carries its elements' errors in proportion.", "Without spin–orbit coupling, which lowers free atoms of Tl, Pb, Bi and Po, the cohesive energy is too high.", "The formation energy is relative to bcc Li, fcc Pb, hcp Y (ferromagnetic in r²SCAN+rVV10, unlike the real metal; the moments lower that metal by about 40 meV per Y atom) and Cl₂ molecules.", "Our list of phases has no other structure of this formula, so none was compared.", "The gap of a halide in r²SCAN+rVV10 is typically 25 to 35% too narrow, by our tests.", "With spin–orbit coupling a gap in r²SCAN+rVV10 is usually too narrow, so it needn't be nearer the real one than the gap without."], "values": {"formation_energy_eV_per_atom": -2.138, "energy_above_hull_meV_per_atom": 24, "cohesive_energy_eV_per_atom": 4.02, "band_gap_eV": 4.31, "gap_is_direct": false, "least_direct_gap_eV": 4.51, "density_g_per_cm3": 3.6, "volume_Å3_per_atom": 26.43, "magnetic_order": "none", "formation_energy_with_spin_orbit_eV_per_atom": -2.102, "band_gap_with_spin_orbit_eV": 3.55, "least_direct_gap_with_spin_orbit_eV": 3.6, "dimensions_of_bonding": 3, "is_polar": false, "nearest_neighbours_Å": {"Li–Cl": 2.56, "Y–Cl": 2.64, "Pb–Cl": 2.89}, "neighbours": {"Li": "6 Cl at 2.56 Å [LiCl₆ octahedron, angles 86 to 94°]", "Pb": "6 Cl at 2.89 Å [PbCl₆ octahedron]", "Y": "6 Cl at 2.64 Å [YCl₆ octahedron, angles 83 to 94°]", "Cl": "1 Li at 2.56 Å, 1 Y at 2.64 Å and 1 Pb at 2.89 Å"}, "shortest_distances_of_other_pairs_Å": {"Li–Y": 3.84}, "lowest_mixture_of_other_formulas": [{"formula": "YCl3", "space_group": "Cmcm", "share_of_atoms": 0.444, "formation_energy_eV_per_atom": -2.705, "structure_is_from": "our own calculations"}, {"formula": "PbCl2", "space_group": "Pnma", "share_of_atoms": 0.333, "formation_energy_eV_per_atom": -1.464, "structure_is_from": "the Materials Project"}, {"formula": "LiCl", "space_group": "Fm-3m", "share_of_atoms": 0.222, "formation_energy_eV_per_atom": -2.126, "structure_is_from": "the Materials Project"}], "energy_above_that_mixture_meV_per_atom": 24}, "structure": {"cell": {"a": 6.656, "c": 12.399}, "sites": [["Li", "2c", "1/3", "2/3", 0.25], ["Pb", "2b", 0, 0, 0], ["Y", "2d", "2/3", "1/3", 0.25], ["Cl", "12i", 0.0091, 0.3633, 0.1313]], "relaxed_in": "r²SCAN+rVV10", "before_relaxation": {"source": "a calculated one from the Alexandria database", "space_group": "P-31c", "cell": {"a": 6.762, "c": 12.64}, "sites": [["Li", "2c", "1/3", "2/3", 0.25], ["Pb", "2b", 0, 0, 0], ["Y", "2d", "2/3", "1/3", 0.25], ["Cl", "12i", 0.0052, 0.3585, 0.1332]]}}, "notes_on_the_results": {"notes": ["Through its 6 Cl, Li shares edges with 3 Y, and corners with 6 Pb. Through its 6 Cl, Pb shares corners with 6 Li and 6 Y. Through its 6 Cl, Y shares edges with 3 Li, and corners with 6 Pb.", "The YCl₃ in the mixture lies 29 meV per atom below a measured form, which is in space group C2/m (COD 1528118).", "No moments survive from a start with parallel spins.", "The band gap is indirect, from Γ to M. The least direct gap lies at Γ."], "on_the_method": {"known_error": "On compounds with a large volume per atom in our tests, it missed measured formation enthalpies by 0.06 eV per atom and volumes by 1.7% on average. Its competing phases and elements may have used any of our builds. Put on one zero, their energies agreed within 0.13 meV per atom in nine of ten, but about one magnetic run in fifty ended in another state."}}, "run_times": {"relaxation_and_ground_state": ["The learned potential PET-MAD, first guess at the structure, which DFT may not use (18 atoms): 15 s on 4 vCPUs (AMD EPYC).", "r²SCAN+rVV10 single point, 2 runs (18 atoms): 11 s (18 k-points) and 27 s (32 k-points, spin-polarised) on 4 vCPUs (Intel Xeon).", "r²SCAN+rVV10 single point (18 atoms, 108 k-points): 8 s on 16 vCPUs (Intel Xeon).", "r²SCAN+rVV10 relaxation (18 atoms, 32 k-points, 6 steps): 9 s on 16 vCPUs (AMD EPYC).", "r²SCAN+rVV10 single point with band energies, 2 runs (18 atoms, 32 k-points): 5 s (bands at 30 k-points) and 12 s (bands at 20 k-points) on 16 vCPUs.", "r²SCAN+rVV10+SOC single point with band energies, 2 runs (18 atoms, 18 k-points): 6 s (with a search for the band edges over many further k-points) and 23 s (bands at 10 k-points) on 16 vCPUs.", "Together these used 20 vCPU-minutes."]}}